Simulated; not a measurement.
{"material": "amorphous Nb₂Si₂O₉ on GaN", "family": "amorphous insulators on GaN and silicon carbide", "design": {"channel": "GaN", "host": "Nb", "guest": "Si", "share": 0.5, "nitrogen": 0}, "what": "one cell of amorphous Nb₂Si₂O₉", "formula": "Nb16O72Si16", "method": "Quenched from the melt with the learned potential PET-MAD, which also gave the vibrations, and relaxed with its cell in r²SCAN (our DFT code). The gap with vibrations is from one snapshot, so its difference from the gap at rest is noisy. A gap is at Γ. It passes over one filled level for every 20 anions, and up to as many empty ones that are spread over fewer than ten atoms. The number of empty levels that are passed over is 2 in r²SCAN, 2 in HSE06, and in dielectric-dependent PBE0 4 at rest and 4 in the snapshot. So those four gaps may not all end on the same level. With 2 empty levels passed over in each, and the same filled ones, the gaps would be 3.93, 5.01, 6.66 and 6.36 eV. Our DFT code is version 0.2.0, and VASP is version 6.6.1, in our patched build r10. PET-MAD gives forces in two ways, as the gradient of its energy and by a quicker direct prediction, which needn't agree with it. This cell was quenched with the gradient, and the glasses in the method's own check against measurements with the direct forces. The optical permittivity is from r²SCAN in VASP.", "check_against_measurements": {"summary": "Barriers for holes were compared with 18 photoemission values from three groups, mostly of simple oxides on GaN. A change of insulator within one group's values was 0.63 eV off, against 1.03 eV for predicting no change, but among the metal oxides alone it was hardly better than predicting no change. Barriers for electrons failed the same check (1.6 eV off, no better than no change), and oxynitrides, the interface's own dipole and the other properties are unchecked.", "properties": {"barrier for holes": {"bar": "missed, with an error in a change of 0.63 eV, where 0.5 was allowed and predicting no change gives 1.03", "least_change_taken_as_resolved": "0.65 eV"}}, "failed": {"barrier for electrons": "an error in a change of 1.63 eV, against a bar of 0.50 and 1.60 for predicting no change"}}, "known_limit": "Against 12 measured cases on GaN and SiC, ten of this method's conduction edges were within about 0.8 eV, as often high as low. MgO's was about 3 eV too low, and that of an oxide of Al and Ti 1.5 eV too high. So a change in the barrier for electrons between insulators was no better than predicting none.", "caveats": ["By our own rule, a cell is partly crystallised if its cations' strongest Bragg peak is over half a perfect crystal's. Glassy ones have 0.15 to 0.4 of it, and some lie between.", "The hybrid's gaps of these glasses can miss those of real films by about 2 eV either way. Silica's is 9.9 eV against a measured 8.9 (Afanas'ev and Stesmans, 2000), and MgO's barriers on GaN are 2.3 eV for holes and 0.1 for electrons, against a measured 1.2 and 2.8 (Supardan and colleagues, 2019)."], "quench_ps": 13.8, "partly_crystallised": false, "density_g_cm3": 3.02, "optical_permittivity_zz": 2.913, "gap_ev": {"r2scan": 3.928, "hse06": 5.011, "dielectric_dependent_pbe0": 6.803, "dielectric_dependent_pbe0_with_vibrations": 6.637}, "cations": {"Nb": {"anions_around": 5.062, "median_bond_angstrom": 1.922}, "Si": {"anions_around": 4.0, "median_bond_angstrom": 1.618}}, "largest_force_left_ev_angstrom": 0.058, "structure_from_learned_potential": {"lattice_angstrom": [[12.089, 0.0, 0.0], [0.0, 12.089, 0.0], [0.0, 0.0, 12.089]], "sites_fractional": [["O", 0.2821, 0.1126, 0.3006], ["O", 0.7975, 0.1266, 0.5402], ["Si", 0.205, 0.6014, 0.1615], ["O", 0.7578, 0.9119, 0.2815], ["Nb", 0.6213, 0.8515, 0.3322], ["O", 0.1374, 0.7193, 0.1459], ["O", 0.7178, 0.4627, 0.9557], ["O", 0.6647, 0.8811, 0.8793], ["O", 0.4956, 0.5999, 0.343], ["O", 0.5914, 0.7081, 0.7707], ["O", 0.4522, 0.8441, 0.8727], ["O", 0.086, 0.3325, 0.0072], ["Si", 0.624, 0.2153, 0.9209], ["O", 0.749, 0.3029, 0.1858], ["O", 0.5072, 0.9421, 0.2696], ["Si", 0.3958, 0.8108, 0.9888], ["Nb", 0.1097, 0.8077, 0.5029], ["O", 0.7665, 0.1328, 0.3269], ["Si", 0.5044, 0.6547, 0.4654], ["O", 0.6171, 0.2166, 0.4559], ["Si", 0.9739, 0.357, 0.353], ["O", 0.3689, 0.9498, 0.5654], ["Nb", 0.9415, 0.9884, 0.0867], ["Nb", 0.8664, 0.796, 0.3148], ["O", 0.6001, 0.2892, 0.0309], ["Si", 0.6858, 0.966, 0.9789], ["O", 0.9317, 0.4342, 0.8742], ["O", 0.7755, 0.7476, 0.6203], ["O", 0.9661, 0.8122, 0.4312], ["O", 0.0473, 0.6487, 0.9128], ["O", 0.272, 0.3484, 0.2414], ["O", 0.1947, 0.5459, 0.0403], ["O", 0.0363, 0.8799, 0.9942], ["Nb", 0.1521, 0.1989, 0.9849], ["O", 0.6623, 0.0905, 0.9428], ["O", 0.5359, 0.7865, 0.4518], ["Si", 0.2065, 0.4278, 0.3253], ["Nb", 0.3538, 0.2089, 0.2176], ["O", 0.5599, 0.9067, 0.6901], ["O", 0.3592, 0.378, 0.7543], ["O", 0.1678, 0.1751, 0.8306], ["Nb", 0.5035, 0.0043, 0.5797], ["Nb", 0.6876, 0.6456, 0.6625], ["O", 0.745, 0.7361, 0.3799], ["Nb", 0.7891, 0.4092, 0.8217], ["O", 0.2416, 0.1135, 0.6327], ["O", 0.5153, 0.1355, 0.6555], ["Nb", 0.1195, 0.7555, 0.9951], ["O", 0.846, 0.317, 0.6902], ["O", 0.1644, 0.4592, 0.8327], ["O", 0.1498, 0.5301, 0.258], ["O", 0.1676, 0.3203, 0.6673], ["Si", 0.4843, 0.2379, 0.4467], ["Si", 0.2357, 0.4219, 0.7241], ["O", 0.6085, 0.3828, 0.7196], ["O", 0.862, 0.116, 0.135], ["O", 0.5905, 0.7461, 0.2205], ["O", 0.6051, 0.946, 0.0829], ["O", 0.4527, 0.3194, 0.5469], ["Si", 0.899, 0.5442, 0.1937], ["O", 0.3867, 0.6414, 0.5271], ["O", 0.7714, 0.5208, 0.1629], ["O", 0.2789, 0.2052, 0.0657], ["Si", 0.4896, 0.9817, 0.1418], ["Nb", 0.2501, 0.0681, 0.4745], ["O", 0.1032, 0.3625, 0.3777], ["O", 0.9194, 0.3294, 0.4741], ["O", 0.9584, 0.908, 0.2096], ["O", 0.5143, 0.2233, 0.8466], ["O", 0.0642, 0.0897, 0.0448], ["Si", 0.5658, 0.8356, 0.8028], ["O", 0.0933, 0.8351, 0.6403], ["Nb", 0.905, 0.2287, 0.5893], ["Nb", 0.49, 0.2986, 0.7063], ["O", 0.9758, 0.5159, 0.0875], ["Nb", 0.4869, 0.6309, 0.1869], ["O", 0.9269, 0.4716, 0.3037], ["Nb", 0.6736, 0.4134, 0.0965], ["O", 0.4611, 0.1117, 0.1451], ["O", 0.3929, 0.9136, 0.0764], ["O", 0.2667, 0.7841, 0.9557], ["Si", 0.2713, 0.5751, 0.5188], ["O", 0.9415, 0.2551, 0.2739], ["O", 0.4581, 0.7072, 0.0463], ["Si", 0.1543, 0.1899, 0.696], ["O", 0.3304, 0.6252, 0.1997], ["O", 0.7764, 0.5355, 0.7314], ["O", 0.2409, 0.5234, 0.638], ["O", 0.1287, 0.1412, 0.454], ["O", 0.8142, 0.942, 0.0107], ["O", 0.1767, 0.665, 0.4855], ["O", 0.6321, 0.9995, 0.4587], ["Nb", 0.0652, 0.4882, 0.9537], ["O", 0.9098, 0.6757, 0.2242], ["O", 0.5456, 0.4957, 0.1378], ["Si", 0.826, 0.2029, 0.2294], ["O", 0.4175, 0.1211, 0.4644], ["O", 0.7349, 0.2674, 0.865], ["O", 0.0246, 0.1623, 0.6632], ["O", 0.4595, 0.2723, 0.3192], ["O", 0.1931, 0.923, 0.4391], ["O", 0.5985, 0.5972, 0.5409], ["Si", 0.7026, 0.1159, 0.4421], ["O", 0.2791, 0.479, 0.4254]]}, "structure_after_r2scan": {"lattice_angstrom": [[11.738, 0.154, 0.135], [0.154, 12.072, -0.235], [0.135, -0.235, 11.991]], "sites_fractional": [["O", 0.265, 0.1613, 0.3302], ["O", 0.8308, 0.1038, 0.5129], ["Si", 0.1911, 0.6213, 0.1764], ["O", 0.7523, 0.9026, 0.2583], ["Nb", 0.6195, 0.846, 0.325], ["O", 0.1255, 0.7416, 0.1606], ["O", 0.7241, 0.4409, 0.9556], ["O", 0.6622, 0.8665, 0.8731], ["O", 0.4941, 0.5936, 0.3398], ["O", 0.5863, 0.6993, 0.7543], ["O", 0.4438, 0.839, 0.8696], ["O", 0.0842, 0.3291, 0.0142], ["Si", 0.6166, 0.2044, 0.9214], ["O", 0.7516, 0.3071, 0.1832], ["O", 0.4903, 0.9286, 0.272], ["Si", 0.3889, 0.804, 0.9873], ["Nb", 0.1219, 0.8374, 0.4949], ["O", 0.7597, 0.1248, 0.3075], ["Si", 0.514, 0.6496, 0.463], ["O", 0.6341, 0.2119, 0.4675], ["Si", 0.9713, 0.3537, 0.352], ["O", 0.3555, 0.9632, 0.5537], ["Nb", 0.9446, 0.9863, 0.076], ["Nb", 0.8743, 0.8033, 0.3075], ["O", 0.5919, 0.2743, 0.0374], ["Si", 0.6786, 0.9551, 0.9751], ["O", 0.935, 0.415, 0.8638], ["O", 0.7978, 0.7304, 0.6306], ["O", 0.9818, 0.8265, 0.4203], ["O", 0.0207, 0.6385, 0.9193], ["O", 0.2931, 0.3792, 0.2449], ["O", 0.1706, 0.568, 0.0532], ["O", 0.034, 0.8679, 0.9874], ["Nb", 0.1617, 0.1998, 0.9909], ["O", 0.6435, 0.075, 0.934], ["O", 0.5347, 0.7829, 0.4501], ["Si", 0.2057, 0.4459, 0.3311], ["Nb", 0.3569, 0.2276, 0.2299], ["O", 0.5481, 0.9011, 0.6851], ["O", 0.3666, 0.3943, 0.7565], ["O", 0.2037, 0.1899, 0.8368], ["Nb", 0.5051, 0.0, 0.5737], ["Nb", 0.7009, 0.6313, 0.6569], ["O", 0.757, 0.7592, 0.3943], ["Nb", 0.793, 0.3731, 0.7908], ["O", 0.255, 0.1451, 0.6226], ["O", 0.5175, 0.1286, 0.6527], ["Nb", 0.1125, 0.7368, 0.0001], ["O", 0.8592, 0.2886, 0.6763], ["O", 0.1703, 0.4676, 0.852], ["O", 0.1408, 0.5504, 0.2753], ["O", 0.1679, 0.337, 0.6766], ["Si", 0.4988, 0.2353, 0.449], ["Si", 0.2364, 0.4384, 0.7358], ["O", 0.6192, 0.3702, 0.7208], ["O", 0.864, 0.1226, 0.1139], ["O", 0.5978, 0.7328, 0.2196], ["O", 0.5947, 0.9381, 0.0815], ["O", 0.454, 0.3155, 0.5509], ["Si", 0.8755, 0.5373, 0.2027], ["O", 0.402, 0.6338, 0.5415], ["O", 0.7424, 0.5259, 0.1788], ["O", 0.2832, 0.2161, 0.0821], ["Si", 0.4757, 0.973, 0.1465], ["Nb", 0.2564, 0.0804, 0.4747], ["O", 0.1069, 0.362, 0.3606], ["O", 0.9311, 0.3242, 0.4782], ["O", 0.9603, 0.9207, 0.2065], ["O", 0.5043, 0.2221, 0.8468], ["O", 0.0745, 0.0825, 0.0331], ["Si", 0.56, 0.8268, 0.7952], ["O", 0.0959, 0.8988, 0.6236], ["Nb", 0.953, 0.1952, 0.56], ["Nb", 0.4903, 0.2974, 0.7099], ["O", 0.9495, 0.499, 0.0914], ["Nb", 0.482, 0.6257, 0.1832], ["O", 0.9119, 0.4662, 0.3098], ["Nb", 0.6686, 0.4079, 0.0891], ["O", 0.4475, 0.1038, 0.1651], ["O", 0.3766, 0.9109, 0.0758], ["O", 0.2614, 0.7652, 0.9529], ["Si", 0.274, 0.5895, 0.537], ["O", 0.9419, 0.247, 0.2738], ["O", 0.4602, 0.7064, 0.0453], ["Si", 0.1643, 0.2079, 0.7092], ["O", 0.3225, 0.6422, 0.2062], ["O", 0.7805, 0.5148, 0.7256], ["O", 0.2367, 0.5433, 0.6565], ["O", 0.0875, 0.1389, 0.4841], ["O", 0.8103, 0.9367, 0.0079], ["O", 0.1915, 0.6942, 0.5071], ["O", 0.6396, 0.9962, 0.4549], ["Nb", 0.0412, 0.482, 0.9555], ["O", 0.9028, 0.6692, 0.2264], ["O", 0.5238, 0.489, 0.1196], ["Si", 0.8254, 0.202, 0.2192], ["O", 0.4303, 0.1171, 0.4551], ["O", 0.731, 0.2464, 0.8591], ["O", 0.0364, 0.1656, 0.6943], ["O", 0.4774, 0.2771, 0.3241], ["O", 0.2003, 0.9479, 0.4122], ["O", 0.6217, 0.5929, 0.523], ["Si", 0.7184, 0.1074, 0.4341], ["O", 0.2658, 0.4905, 0.4429]]}, "run_times": ["r²SCAN and HSE06 on the channel's crystal in our DFT code (4 atoms): 11 s on 16 vCPUs (Intel Xeon).", "melt and quench of the insulator on the channel with PET-MAD, 10 runs (294 atoms): 771 to 1,895 s each on 16 vCPUs (AMD EPYC, Intel Xeon).", "r²SCAN relaxation of the stack in our DFT code, 10 runs (384 atoms): 396 to 852 s each on 16 vCPUs (AMD EPYC, Intel Xeon).", "melt, quench and vibrations of the glass with PET-MAD, on its energy's gradient, 6 runs (104 atoms): 1,958 to 2,135 s each on 4 vCPUs (Intel Xeon).", "r²SCAN relaxation of the glass in our DFT code, 6 runs (104 atoms): 126 to 1,464 s each on 16 vCPUs (AMD EPYC, Intel Xeon).", "levels of the glass in our DFT code, once with HSE06 and twice with dielectric-dependent PBE0, 6 runs (104 atoms): 241 to 674 s each on 16 vCPUs (AMD EPYC, Intel Xeon)."]}